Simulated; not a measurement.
{"subject": "A step of wet etching: the Si–O bond of Si(OSiH₃)(OH)₂–OSiH₃, attacked in water by two HF, with 3 further water molecules", "context": "The cluster is a free molecule that stands for one site of SiO₂, with no lattice to hold it. The etchant is met in concentrated HF. Clusters and etchants are crossed systematically, so this needn't be a workable etch, and one step's rate isn't a film's etch rate.", "cluster_smiles": "O[Si:1](O)(O[SiH3])[O:2][SiH3]", "etchant_smiles": "[FH:3].F", "numbered_atoms": "1 is the centre, 2 leaves it, and 3 or an atom like it attacks. Protons on N, O, S and halogens are free to move, so the names are of the starting forms.", "total_charge": 0, "method": {"search": "A learned potential (OrbMol-v2), with a correction for the solvent that we fitted to DFT, searched at random for the complexes, intermediates and saddles, with protons passing directly or by way of the other molecules. It kept only paths on which the named etchant breaks the named bond, though a water may bind the centre too, and which leave the cluster's other bonds whole. So an attack by another of the molecules, on another bond or on a capping group may be faster. Most of that search ran on a quicker network that we taught to copy the potential, which then refined the lowest. All structures are closed shells, so no path by way of radicals, or of the solid's own electrons and holes, was searched.", "structures_and_vibrations": "B3LYP-D4 in PySCF, in a C-PCM continuum of water with SMD's radii (but at least 2 Å for metals), then converged the lowest candidates, followed each saddle downhill to both its ends by relaxations in short steps, and gave the vibrations, by differences of its forces. Its basis is def2-SVP on H to F, and def2-TZVP on heavier atoms without the main groups' f functions, with diffuse functions on N, chalcogens and halogens. Every structure, vibration and energy here is from DFT or beyond. ", "energies": "Final energies are single points by PySCF, in the def2-TZVPD basis with density fitting, in SMD's continuum of water at 25 °C, with SMD18's radii for Br and I and at least 2 Å for each metal. Elements past Kr have def2's scalar-relativistic core potentials, and there is no other relativity, no spin–orbit coupling and no counterpoise correction. The second continuum is C-PCM, with 1.2 times the van der Waals radii (1.32 Å for H, and at least 2.4 Å for metals) and no surface tensions. The values in a vacuum are on the same structures. There most ions with two or more negative charges don't bind their last electrons, which only the basis holds in. CCSD(T) is a composite estimate of its basis limit in a vacuum, with ωB97M-V's solvation energy added: Hartree–Fock in quadruple zeta, MP2's correlation extrapolated from triple and quadruple zeta (both by PySCF), and Psi4's DLPNO-CCSD(T) less its local MP2 in triple zeta, with its normal cut-offs, but for a tight one on pairs and looser ones on triples. The bases are jun-cc-pV(n+d)Z for H, B to F and Al to Cl, cc-pwCVnZ for the d block, and aug-cc-pwCVnZ less its highest diffuse shell for the heavier p block, with core potentials from Cu on. The d block's outer cores and the heavier p block's d shells are correlated, and other cores are frozen. On 14 small reactions of ours, the local approximation was 0.014 eV (0.6% of their mean size) from canonical CCSD(T) on average, and at most 0.04 eV (3%), and bound every complex a little too weakly.", "charges_and_bond_orders": "Charges, Wiberg's bond orders (both in intrinsic atomic orbitals) and frontier levels are ωB97M-V's in SMD. Atoms are numbered by their lines in that point's own structure, and angles are in degrees.", "free_energies": "A free energy adds to each method's energy the zero-point and thermal terms of a rigid rotor and harmonic oscillator, with Grimme's free-rotor entropy for soft modes, at 1 mol/L. Each state is the lowest arrangement that was found for it, with no symmetry number or entropy of conformers, so values are for one bond. Changes of conformer and of hydrogen bonds, the moves of protons away from an intermediate's centre or within the reactants' and products' complexes, and a metal's uptake of water are all taken to be fast.", "barriers_and_rates": "The barrier is the largest rise in free energy along the path, from the separate reactants, their complex, or any intermediate that is reached before that rise's top. B3LYP-D4, with estimated thermal terms, judges which minima off the path are so reached. But where such a minimum seemed deep enough to raise the barrier, and its way in lay within about 30 kJ/mol of that top, ωB97M-V at 25 °C settles it for all methods. Every method's barrier is along the path that is lowest by ωB97M-V, which needn't be its own lowest. Rates are Eyring's, with no tunnelling or recrossing. The continuum is that of pure water at 25 °C at every temperature, which is a rough stand-in for a hot or concentrated bath, and its own entropy is counted in the energy. Bringing molecules together costs a gas's entropy here, so a barrier from the separate reactants probably grows too fast with temperature, by roughly 15 kJ/mol in 100 K, and these rates give no reliable activation energy."}, "known_errors": "These calculations missed their check against measurements, in every method. On 31 measured rates of molecules in water, ωB97M-V's barriers are 13 kJ/mol (17%) off on average, which is over a hundredfold in rate. It orders 49 of 53 clearly different pairs of molecules' rates rightly, but its differences are about as far off as the measured ones are large. Against 19 etch rates of Si, Ge and their compounds, each taken as one site's barrier, it's 27 kJ/mol (30%) off, and orders only 16 of 21 clear pairs rightly, so it doesn't predict selectivities. Its 22 activation energies are 30 kJ/mol (51%) too low on average. No molecule tested an oxidation, fluoride's attack on Si, or any bond of Si or Ge but Si–O, and nothing tested HfO₂, ZrO₂, a low-k film or any III–V compound but AlN. For Si–O bonds, ωB97M-V's barriers are 13 kJ/mol (19%) too high on average for four methylsiloxanes with H₃O⁺ and OH⁻, but 30 (30%) too low against six etch rates of silica. In our own tests, three new searches in place of the one, with an earlier and less thorough way of following them up, moved 102 barriers by 4 kJ/mol (6%) on average, 13 of them by over 10, and by at most 26. Converging and vibrating the structures again in a triple-zeta basis on every atom moved 21 smaller cases' barriers by 1.2 kJ/mol (1.4%) on average, and by at most 4. The forces leave out the grid's response. Adding it, on a finer grid, moved 34 structures' free energies by 0.3 kJ/mol on average (0.4% of a typical barrier), and by at most 3.", "separate_reactants": {"about": "The zero of every level is the cluster alone at 1 mol/L, and the etchant together with its waters at 1 mol/L, each in the continuum. That leaves out the coming together of HF and HF from a dilute bath, whose free energy is +4 kJ/mol by ωB97M-V at 1 mol/L, from three waters round each.", "cluster": {"centre": "Si2", "centre's_charge": 1.96, "centre's_neighbours": [{"atoms": "Si2–O6", "group": "O(Si), which leaves", "length_ang": 1.619, "bond_order": 0.73, "charge": -1.02, "hydrogen_bonds_accepted": 0}, {"atoms": "Si2–O1", "group": "OH", "length_ang": 1.633, "bond_order": 0.76, "charge": -0.91, "hydrogen_bonds_accepted": 0, "angle_from_the_leaving_atom": 105}, {"atoms": "Si2–O3", "group": "OH", "length_ang": 1.636, "bond_order": 0.75, "charge": -0.91, "hydrogen_bonds_accepted": 0, "angle_from_the_leaving_atom": 112}, {"atoms": "Si2–O4", "group": "O(Si)", "length_ang": 1.619, "bond_order": 0.72, "charge": -1.02, "hydrogen_bonds_accepted": 0, "angle_from_the_leaving_atom": 111}], "highest_filled_eV": -11.099, "lowest_empty_eV": 0.637, "imaginary_modes_counted_as_real_per_cm": ["16i"]}, "etchant_with_its_waters": {"molecules": "2 HF + 3 H₂O", "highest_filled_eV": -11.835}}, "mechanism": "associative: the centre takes a new group, and the bond breaks afterwards", "lowest_path_found": [{"point": "the reactants' complex", "molecules": "Si₃H₈O₄ + HF₂⁻ + H₃O⁺ + 2 H₂O", "free_energy_at_25_C_kJ_per_mol": {"PBE0-D3(BJ)": 25.3, "r²SCAN-D4": 21.1, "LC-ωPBE-D3(BJ)": 30.9, "ωB97M-V in C-PCM": 36.3}, "energy_without_thermal_terms_by_ωB97M-V_kJ_per_mol": -36.8, "centre": "Si2", "centre's_charge": 1.95, "centre's_neighbours": [{"atoms": "Si2–O6", "group": "O(Si), which leaves", "length_ang": 1.617, "bond_order": 0.73, "charge": -1.02, "hydrogen_bonds_accepted": 0}, {"atoms": "Si2–O1", "group": "OH", "length_ang": 1.656, "bond_order": 0.69, "charge": -0.87, "hydrogen_bonds_accepted": 1, "angle_from_the_leaving_atom": 104}, {"atoms": "Si2–O3", "group": "OH", "length_ang": 1.618, "bond_order": 0.8, "charge": -0.93, "hydrogen_bonds_accepted": 0, "angle_from_the_leaving_atom": 111}, {"atoms": "Si2–O4", "group": "O(Si)", "length_ang": 1.616, "bond_order": 0.74, "charge": -1.02, "hydrogen_bonds_accepted": 0, "angle_from_the_leaving_atom": 112}], "imaginary_modes_counted_as_real_per_cm": ["14i"]}, {"point": "saddle 1", "what": "Between the two ends of its descents, Si2–F9 forms and H22 moves from F9 to F8.", "unstable_mode_per_cm": "131i", "that_mode_mostly_changes": ["Si2–F9"], "free_energy_at_25_C_kJ_per_mol": {"PBE0-D3(BJ)": 65.6, "r²SCAN-D4": 55.5, "LC-ωPBE-D3(BJ)": 66.6, "ωB97M-V in C-PCM": 70.2}, "energy_without_thermal_terms_by_ωB97M-V_kJ_per_mol": -18.9, "centre": "Si2", "centre's_charge": 1.9, "centre's_neighbours": [{"atoms": "Si2–O6", "group": "O(Si), which leaves", "length_ang": 1.685, "bond_order": 0.61, "charge": -1.01, "hydrogen_bonds_accepted": 1}, {"atoms": "Si2–O1", "group": "OH", "length_ang": 1.673, "bond_order": 0.68, "charge": -0.86, "hydrogen_bonds_accepted": 1, "angle_from_the_leaving_atom": 96}, {"atoms": "Si2–O3", "group": "OH", "length_ang": 1.647, "bond_order": 0.75, "charge": -0.9, "hydrogen_bonds_accepted": 0, "angle_from_the_leaving_atom": 96}, {"atoms": "Si2–O4", "group": "O(Si)", "length_ang": 1.633, "bond_order": 0.71, "charge": -1.01, "hydrogen_bonds_accepted": 0, "angle_from_the_leaving_atom": 100}, {"atoms": "Si2–F9", "group": "F", "length_ang": 2.122, "bond_order": 0.24, "charge": -0.61, "hydrogen_bonds_accepted": 1, "angle_from_the_leaving_atom": 177}], "other_changing_bonds": [{"atoms": "F8–H22", "length_ang": 1.02, "bond_order": 0.54}, {"atoms": "F9–H22", "length_ang": 1.325, "bond_order": 0.27}]}, {"point": "intermediate 1", "what": "an adduct", "molecules": "Si₃H₈O₄F⁻ + HF + H₃O⁺ + 2 H₂O", "free_energy_at_25_C_kJ_per_mol": {"PBE0-D3(BJ)": 44.7, "r²SCAN-D4": 34.9, "LC-ωPBE-D3(BJ)": 46.6, "ωB97M-V in C-PCM": 52.6}, "energy_without_thermal_terms_by_ωB97M-V_kJ_per_mol": -35.1, "centre": "Si2", "centre's_charge": 1.91, "centre's_neighbours": [{"atoms": "Si2–O6", "group": "O(Si), which leaves", "length_ang": 1.768, "bond_order": 0.51, "charge": -0.98, "hydrogen_bonds_accepted": 1}, {"atoms": "Si2–O1", "group": "OH", "length_ang": 1.684, "bond_order": 0.68, "charge": -0.88, "hydrogen_bonds_accepted": 1, "angle_from_the_leaving_atom": 90}, {"atoms": "Si2–O3", "group": "OH", "length_ang": 1.686, "bond_order": 0.67, "charge": -0.86, "hydrogen_bonds_accepted": 1, "angle_from_the_leaving_atom": 89}, {"atoms": "Si2–O4", "group": "O(Si)", "length_ang": 1.666, "bond_order": 0.66, "charge": -1.01, "hydrogen_bonds_accepted": 0, "angle_from_the_leaving_atom": 90}, {"atoms": "Si2–F9", "group": "F", "length_ang": 1.74, "bond_order": 0.48, "charge": -0.65, "hydrogen_bonds_accepted": 0, "angle_from_the_leaving_atom": 179}]}, {"point": "saddle 2", "what": "Between the two ends of its descents, H22 moves from O10 to O6.", "unstable_mode_per_cm": "348i", "that_mode_mostly_changes": ["O10–H22", "O6–H22"], "free_energy_at_25_C_kJ_per_mol": {"PBE0-D3(BJ)": 43.5, "r²SCAN-D4": 34.7, "LC-ωPBE-D3(BJ)": 44.5, "ωB97M-V in C-PCM": 44.2}, "energy_without_thermal_terms_by_ωB97M-V_kJ_per_mol": -31.9, "note": "By ωB97M-V, with the thermal terms, it lies under a neighbouring minimum, and so is no barrier from that side.", "centre": "Si2", "centre's_charge": 1.92, "centre's_neighbours": [{"atoms": "Si2–O6", "group": "OH(Si), which leaves", "length_ang": 1.833, "bond_order": 0.44, "charge": -0.89, "hydrogen_bonds_accepted": 0}, {"atoms": "Si2–O1", "group": "OH", "length_ang": 1.673, "bond_order": 0.7, "charge": -0.88, "hydrogen_bonds_accepted": 1, "angle_from_the_leaving_atom": 89}, {"atoms": "Si2–O3", "group": "OH", "length_ang": 1.675, "bond_order": 0.68, "charge": -0.86, "hydrogen_bonds_accepted": 1, "angle_from_the_leaving_atom": 88}, {"atoms": "Si2–O4", "group": "O(Si)", "length_ang": 1.657, "bond_order": 0.66, "charge": -1.01, "hydrogen_bonds_accepted": 0, "angle_from_the_leaving_atom": 87}, {"atoms": "Si2–F9", "group": "F", "length_ang": 1.713, "bond_order": 0.51, "charge": -0.64, "hydrogen_bonds_accepted": 0, "angle_from_the_leaving_atom": 179}], "other_changing_bonds": [{"atoms": "O6–H22", "length_ang": 1.157, "bond_order": 0.46}, {"atoms": "O10–H22", "length_ang": 1.265, "bond_order": 0.37}]}, {"point": "intermediate 2", "what": "an adduct", "molecules": "Si₃H₉O₄F + HF + 3 H₂O", "free_energy_at_25_C_kJ_per_mol": {"PBE0-D3(BJ)": 45.4, "r²SCAN-D4": 38.5, "LC-ωPBE-D3(BJ)": 45.5, "ωB97M-V in C-PCM": 44.4}, "energy_without_thermal_terms_by_ωB97M-V_kJ_per_mol": -34.6, "centre": "Si2", "centre's_charge": 1.93, "centre's_neighbours": [{"atoms": "Si2–O6", "group": "OH(Si), which leaves", "length_ang": 1.86, "bond_order": 0.41, "charge": -0.86, "hydrogen_bonds_accepted": 0}, {"atoms": "Si2–O1", "group": "OH", "length_ang": 1.669, "bond_order": 0.7, "charge": -0.88, "hydrogen_bonds_accepted": 1, "angle_from_the_leaving_atom": 88}, {"atoms": "Si2–O3", "group": "OH", "length_ang": 1.671, "bond_order": 0.69, "charge": -0.86, "hydrogen_bonds_accepted": 1, "angle_from_the_leaving_atom": 87}, {"atoms": "Si2–O4", "group": "O(Si)", "length_ang": 1.654, "bond_order": 0.67, "charge": -1.01, "hydrogen_bonds_accepted": 0, "angle_from_the_leaving_atom": 86}, {"atoms": "Si2–F9", "group": "F", "length_ang": 1.704, "bond_order": 0.52, "charge": -0.63, "hydrogen_bonds_accepted": 0, "angle_from_the_leaving_atom": 179}]}, {"point": "saddle 3", "what": "Between the two ends of its descents, Si2–O6 breaks.", "unstable_mode_per_cm": "128i", "that_mode_mostly_changes": ["Si2–O6"], "free_energy_at_25_C_kJ_per_mol": {"PBE0-D3(BJ)": 48.8, "r²SCAN-D4": 43.1, "LC-ωPBE-D3(BJ)": 50.3, "ωB97M-V in C-PCM": 44.9}, "energy_without_thermal_terms_by_ωB97M-V_kJ_per_mol": -30.1, "centre": "Si2", "centre's_charge": 1.95, "centre's_neighbours": [{"atoms": "Si2–O6", "group": "OH(Si), which leaves", "length_ang": 2.232, "bond_order": 0.22, "charge": -0.88, "hydrogen_bonds_accepted": 0}, {"atoms": "Si2–O1", "group": "OH", "length_ang": 1.648, "bond_order": 0.73, "charge": -0.87, "hydrogen_bonds_accepted": 1, "angle_from_the_leaving_atom": 83}, {"atoms": "Si2–O3", "group": "OH", "length_ang": 1.646, "bond_order": 0.73, "charge": -0.87, "hydrogen_bonds_accepted": 1, "angle_from_the_leaving_atom": 84}, {"atoms": "Si2–O4", "group": "O(Si)", "length_ang": 1.626, "bond_order": 0.71, "charge": -1.01, "hydrogen_bonds_accepted": 0, "angle_from_the_leaving_atom": 81}, {"atoms": "Si2–F9", "group": "F", "length_ang": 1.641, "bond_order": 0.57, "charge": -0.61, "hydrogen_bonds_accepted": 0, "angle_from_the_leaving_atom": 179}]}, {"point": "the products' complex", "molecules": "Si₂H₅O₃F + SiH₄O + HF + 3 H₂O", "free_energy_at_25_C_kJ_per_mol": {"PBE0-D3(BJ)": 15.7, "r²SCAN-D4": 14.0, "LC-ωPBE-D3(BJ)": 22.8, "ωB97M-V in C-PCM": 17.2}, "energy_without_thermal_terms_by_ωB97M-V_kJ_per_mol": -48.7, "centre": "Si2", "centre's_charge": 2.0, "centre's_neighbours": [{"atoms": "Si2–O6", "group": "OH(Si), which leaves", "length_ang": 3.502, "bond_order": 0, "charge": -0.9, "hydrogen_bonds_accepted": 1}, {"atoms": "Si2–O1", "group": "OH", "length_ang": 1.612, "bond_order": 0.8, "charge": -0.94, "hydrogen_bonds_accepted": 0}, {"atoms": "Si2–O3", "group": "OH", "length_ang": 1.628, "bond_order": 0.75, "charge": -0.9, "hydrogen_bonds_accepted": 1}, {"atoms": "Si2–O4", "group": "O(Si)", "length_ang": 1.61, "bond_order": 0.74, "charge": -1.02, "hydrogen_bonds_accepted": 0}, {"atoms": "Si2–F9", "group": "F", "length_ang": 1.609, "bond_order": 0.62, "charge": -0.58, "hydrogen_bonds_accepted": 0}]}], "barrier": {"at_25_C_kJ_per_mol": {"ωB97M-V": 60.6, "PBE0-D3(BJ)": 65.6, "r²SCAN-D4": 55.5, "LC-ωPBE-D3(BJ)": 66.6, "ωB97M-V in C-PCM": 70.2}, "range_over_the_methods_kJ_per_mol": 14.7, "that_range_as_percent_of_ωB97M-V's_barrier": 24, "by_ωB97M-V_it_runs": "from the separate reactants to saddle 1", "its_parts_by_ωB97M-V_kJ_per_mol": {"energy_in_a_vacuum": -23.5, "the_continuum": 4.5, "zero_point_energy": 16.8, "thermal_enthalpy": -4.4, "minus_T_times_entropy": 67.1}, "the_same_rise_by_the_structures'_B3LYP-D4_kJ_per_mol": 67.3}, "rates": [{"celsius": 25, "barrier_by_ωB97M-V_kJ_per_mol": 60.6, "log10_of_the_rate_per_second_with_1_mol_per_L_of_etchant_with_its_parts_together": {"ωB97M-V": 2.2, "PBE0-D3(BJ)": 1.3, "r²SCAN-D4": 3.1, "LC-ωPBE-D3(BJ)": 1.1, "ωB97M-V in C-PCM": 0.5}}, {"celsius": 80, "barrier_by_ωB97M-V_kJ_per_mol": 72.8, "log10_of_the_rate_per_second_with_1_mol_per_L_of_etchant_with_its_parts_together": {"ωB97M-V": 2.1, "PBE0-D3(BJ)": 1.4, "r²SCAN-D4": 2.9, "LC-ωPBE-D3(BJ)": 1.2, "ωB97M-V in C-PCM": 0.7}}], "another_path": {"mechanism": "associative: the centre takes a new group, and the bond breaks afterwards", "points": ["the reactants' complex", {"point": "saddle 4", "what": "Between the two ends of its descents, Si2–F8 forms, H21 moves from F8 to F9 and H25 moves from O11 to O1.", "unstable_mode_per_cm": "168i", "that_mode_mostly_changes": ["Si2–F8"], "free_energy_at_25_C_kJ_per_mol": {"ωB97M-V": 63.9, "PBE0-D3(BJ)": 69.5, "r²SCAN-D4": 59.2, "LC-ωPBE-D3(BJ)": 68.3, "ωB97M-V in C-PCM": 67.8}, "energy_without_thermal_terms_by_ωB97M-V_kJ_per_mol": 0.8, "centre": "Si2", "centre's_charge": 1.93, "centre's_neighbours": [{"atoms": "Si2–O6", "group": "O(Si), which leaves", "length_ang": 1.616, "bond_order": 0.75, "charge": -1.01, "hydrogen_bonds_accepted": 0}, {"atoms": "Si2–O1", "group": "OH₂", "length_ang": 1.723, "bond_order": 0.55, "charge": -0.74, "hydrogen_bonds_accepted": 0, "angle_from_the_leaving_atom": 97}, {"atoms": "Si2–O3", "group": "OH", "length_ang": 1.635, "bond_order": 0.76, "charge": -0.88, "hydrogen_bonds_accepted": 1, "angle_from_the_leaving_atom": 120}, {"atoms": "Si2–O4", "group": "O(Si)", "length_ang": 1.619, "bond_order": 0.74, "charge": -1.01, "hydrogen_bonds_accepted": 0, "angle_from_the_leaving_atom": 118}, {"atoms": "Si2–F8", "group": "F", "length_ang": 2.315, "bond_order": 0.17, "charge": -0.6, "hydrogen_bonds_accepted": 1, "angle_from_the_leaving_atom": 81}], "other_changing_bonds": [{"atoms": "O1–H25", "length_ang": 1.057, "bond_order": 0.59}, {"atoms": "F8–H21", "length_ang": 1.252, "bond_order": 0.31}, {"atoms": "F9–H21", "length_ang": 1.053, "bond_order": 0.5}, {"atoms": "O11–H25", "length_ang": 1.44, "bond_order": 0.24}], "other_imaginary_modes_counted_as_real_per_cm": ["40i"]}, {"point": "intermediate 3", "what": "an adduct", "molecules": "Si₃H₉O₄F + HF + 3 H₂O", "free_energy_at_25_C_kJ_per_mol": {"ωB97M-V": 24.3, "PBE0-D3(BJ)": 30.4, "r²SCAN-D4": 21.7, "LC-ωPBE-D3(BJ)": 30.1, "ωB97M-V in C-PCM": 27.8}, "energy_without_thermal_terms_by_ωB97M-V_kJ_per_mol": -53.0, "centre": "Si2", "centre's_charge": 1.92, "centre's_neighbours": [{"atoms": "Si2–O6", "group": "O(Si), which leaves", "length_ang": 1.65, "bond_order": 0.69, "charge": -1.02, "hydrogen_bonds_accepted": 0}, {"atoms": "Si2–O1", "group": "OH₂", "length_ang": 1.865, "bond_order": 0.41, "charge": -0.71, "hydrogen_bonds_accepted": 0, "angle_from_the_leaving_atom": 87}, {"atoms": "Si2–O3", "group": "OH", "length_ang": 1.674, "bond_order": 0.69, "charge": -0.87, "hydrogen_bonds_accepted": 1, "angle_from_the_leaving_atom": 119}, {"atoms": "Si2–O4", "group": "O(Si)", "length_ang": 1.651, "bond_order": 0.69, "charge": -1.02, "hydrogen_bonds_accepted": 0, "angle_from_the_leaving_atom": 121}, {"atoms": "Si2–F9", "group": "F", "length_ang": 1.716, "bond_order": 0.5, "charge": -0.62, "hydrogen_bonds_accepted": 0, "angle_from_the_leaving_atom": 93}]}, {"point": "saddle 5", "what": "Between the two ends of its descents, H22 moves from F8 to O10, H23 moves from O10 to O11 and H25 moves from O1 to F8.", "unstable_mode_per_cm": "537i", "that_mode_mostly_changes": ["O11–H23", "O10–H23"], "free_energy_at_25_C_kJ_per_mol": {"PBE0-D3(BJ)": 53.8, "r²SCAN-D4": 40.5, "LC-ωPBE-D3(BJ)": 53.6, "ωB97M-V in C-PCM": 61.6}, "energy_without_thermal_terms_by_ωB97M-V_kJ_per_mol": -23.0, "centre": "Si2", "centre's_charge": 1.91, "centre's_neighbours": [{"atoms": "Si2–O6", "group": "O(Si), which leaves", "length_ang": 1.67, "bond_order": 0.66, "charge": -1.0, "hydrogen_bonds_accepted": 1}, {"atoms": "Si2–O1", "group": "OH₂", "length_ang": 1.869, "bond_order": 0.42, "charge": -0.73, "hydrogen_bonds_accepted": 0, "angle_from_the_leaving_atom": 87}, {"atoms": "Si2–O3", "group": "OH", "length_ang": 1.658, "bond_order": 0.74, "charge": -0.9, "hydrogen_bonds_accepted": 0, "angle_from_the_leaving_atom": 120}, {"atoms": "Si2–O4", "group": "O(Si)", "length_ang": 1.666, "bond_order": 0.67, "charge": -1.01, "hydrogen_bonds_accepted": 1, "angle_from_the_leaving_atom": 118}, {"atoms": "Si2–F9", "group": "F", "length_ang": 1.702, "bond_order": 0.5, "charge": -0.62, "hydrogen_bonds_accepted": 0, "angle_from_the_leaving_atom": 92}], "other_changing_bonds": [{"atoms": "O1–H25", "length_ang": 1.076, "bond_order": 0.56}, {"atoms": "F8–H22", "length_ang": 1.435, "bond_order": 0.2}, {"atoms": "F8–H25", "length_ang": 1.316, "bond_order": 0.27}, {"atoms": "O10–H22", "length_ang": 1.035, "bond_order": 0.64}, {"atoms": "O10–H23", "length_ang": 1.185, "bond_order": 0.44}, {"atoms": "O11–H23", "length_ang": 1.235, "bond_order": 0.4}]}, "intermediate 1", "saddle 2", "intermediate 2", "saddle 3", "the products' complex"], "barrier_at_25_C_kJ_per_mol": {"ωB97M-V": 63.9, "PBE0-D3(BJ)": 69.5, "r²SCAN-D4": 59.2, "LC-ωPBE-D3(BJ)": 68.3, "ωB97M-V in C-PCM": 67.8}}, "net_reaction": {"about": "That bond's reaction with the neutral reagent, between separate molecules in the continuum with no explicit water, each at 1 mol/L but for water, which is pure. Against eight measured equilibria, ωB97M-V's net reactions are 28 kJ/mol (109%) too favourable for the four in which HF replaces a borate's OH, and 6 (47%) off on average for the rest. Against the NBS tables (Wagman et al., J. Phys. Chem. Ref. Data 11, Suppl. 2, 1982), ωB97M-V in SMD hydrates a lone HF 14 kJ/mol (43%) too weakly, and a water 4 kJ/mol (16%) too strongly, which by itself makes the side with HF too high.", "smiles": "F + O[Si](O)(O[SiH3])O[SiH3] >> O[SiH3] + O[Si](O)(F)O[SiH3]", "free_energy_at_25_C_kJ_per_mol": {"ωB97M-V": -26.8, "PBE0-D3(BJ)": -24.6, "r²SCAN-D4": -29.7, "LC-ωPBE-D3(BJ)": -23.0, "CCSD(T)": -25.6, "ωB97M-V in C-PCM": -24.1}, "energy_without_thermal_terms_by_ωB97M-V_kJ_per_mol": -21.8}, "starts_in_the_search": 9357, "series": ["Si–OSiH₃, with OH or OSiH₃ on the centre, in which what changes is the number of OSiH₃ groups on the centre", "Si(OSiH₃)–OSiH₃, with OH or F on the centre, in which what changes is the number of F groups on the centre", "Si(OSiH₃)(OH)₂–OSiH₃ with each etchant"], "structures_ang": {"the separate cluster": ["O -2.441 0.734 0.450", "Si -0.810 0.674 0.385", "O -0.113 2.071 0.872", "O -0.294 0.429 -1.129", "Si 0.935 0.482 -2.228", "O -0.396 -0.566 1.340", "Si 0.429 -1.984 1.510", "H -2.897 1.464 0.005", "H -0.295 2.407 1.763", "H 0.892 1.777 -2.947", "H 2.237 0.339 -1.533", "H 0.745 -0.633 -3.183", "H 1.373 -1.848 2.644", "H 1.174 -2.278 0.263", "H -0.540 -3.069 1.789"], "the reactants' complex": ["O 1.553 0.015 1.034", "Si -0.039 0.310 1.380", "O -0.521 1.777 0.897", "O -0.239 0.213 2.981", "Si -1.164 0.474 4.321", "O -0.839 -0.855 0.593", "Si -1.257 -2.448 0.492", "F -1.617 0.308 -2.661", "F -0.697 2.182 -1.658", "O 1.852 2.098 -2.272", "O 2.214 -0.291 -1.511", "O 0.293 -1.584 -2.562", "H 2.235 0.536 1.487", "H -0.595 1.965 -0.079", "H -2.379 -0.372 4.257", "H -0.354 0.109 5.505", "H -1.553 1.902 4.391", "H -2.204 -2.602 -0.633", "H -0.049 -3.276 0.266", "H -1.907 -2.861 1.759", "H -0.445 -0.935 -2.646", "H -1.214 1.163 -2.207", "H 0.880 2.211 -2.098", "H 1.968 2.233 -3.226", "H 2.017 -0.239 -0.528", "H 2.112 0.682 -1.867", "H 1.453 -0.845 -1.946", "H 0.493 -1.871 -3.467"], "saddle 1": ["O -0.388 0.327 -1.210", "Si -0.612 0.049 0.425", "O 0.484 -0.870 1.240", "O -2.142 0.173 0.983", "Si -3.551 -0.685 1.023", "O -0.007 1.537 0.938", "Si -0.737 2.864 1.591", "F 0.223 -3.192 -1.488", "F -1.272 -1.834 -0.297", "O 2.693 1.759 0.297", "O 2.686 -1.998 -1.627", "O 2.153 0.480 -1.854", "H -0.775 -0.353 -1.784", "H 0.384 -1.826 1.130", "H -4.070 -0.933 -0.342", "H -4.522 0.158 1.760", "H -3.381 -1.965 1.748", "H 0.308 3.907 1.723", "H -1.297 2.561 2.930", "H -1.821 3.365 0.711", "H 2.428 -0.516 -1.782", "H -0.440 -2.613 -0.973", "H 1.773 1.718 0.651", "H 3.237 1.272 0.936", "H 3.161 -2.374 -2.385", "H 1.821 -2.466 -1.598", "H 1.152 0.478 -1.719", "H 2.510 0.976 -1.025"], "intermediate 1": ["O -1.856 0.787 0.824", "Si -0.552 1.013 -0.217", "O -0.360 -0.003 -1.549", "O 0.548 2.232 0.066", "Si 0.749 3.800 -0.388", "O 0.430 -0.095 0.750", "Si 1.945 0.213 1.344", "F 0.420 -3.787 -0.754", "F -1.519 2.082 -1.192", "O -0.452 -2.413 1.225", "O -2.894 -1.710 1.224", "O 1.273 -1.978 -2.003", "H -2.618 1.335 0.582", "H -0.800 0.307 -2.354", "H 0.866 3.926 -1.861", "H -0.372 4.648 0.089", "H 2.008 4.271 0.237", "H 2.387 -1.063 1.964", "H 2.908 0.566 0.274", "H 1.947 1.261 2.391", "H 2.165 -1.742 -1.699", "H -0.065 -1.466 1.021", "H -1.473 -2.281 1.201", "H -0.171 -3.015 0.469", "H -3.407 -1.973 0.443", "H 0.840 -2.962 -1.340", "H -2.628 -0.769 1.062", "H 0.681 -1.184 -1.808"], "saddle 2": ["O -1.906 0.790 0.753", "Si -0.636 1.002 -0.316", "O -0.417 -0.092 -1.565", "O 0.505 2.171 -0.035", "Si 0.813 3.722 -0.498", "O 0.382 -0.102 0.736", "Si 1.889 0.311 1.362", "F 0.653 -3.818 -0.715", "F -1.568 2.038 -1.312", "O -0.394 -2.333 1.266", "O -2.971 -1.740 1.146", "O 1.525 -1.883 -1.821", "H -2.686 1.316 0.517", "H -0.854 0.149 -2.395", "H 0.958 3.815 -1.971", "H -0.267 4.632 -0.048", "H 2.088 4.115 0.147", "H 1.785 1.398 2.356", "H 2.338 -0.928 2.041", "H 2.846 0.649 0.290", "H 1.678 -2.025 -2.768", "H 0.007 -1.171 0.969", "H -1.392 -2.281 1.233", "H -0.098 -2.958 0.564", "H -3.437 -1.791 1.995", "H 1.042 -3.003 -1.231", "H -2.695 -0.798 1.055", "H 0.814 -1.182 -1.755"], "intermediate 2": ["O -1.894 0.808 0.851", "Si -0.670 1.029 -0.262", "O -0.509 -0.056 -1.523", "O 0.517 2.146 0.015", "Si 0.859 3.710 -0.382", "O 0.376 -0.128 0.751", "Si 1.911 0.251 1.352", "F 0.627 -3.835 -0.833", "F -1.603 2.103 -1.202", "O -0.415 -2.415 1.245", "O -3.011 -1.722 1.240", "O 1.353 -1.887 -2.036", "H -2.676 1.352 0.669", "H -0.967 0.202 -2.337", "H 0.961 3.867 -1.853", "H -0.182 4.624 0.144", "H 2.164 4.032 0.241", "H 2.342 -1.008 2.005", "H 2.840 0.578 0.253", "H 1.840 1.330 2.355", "H 2.217 -1.574 -1.725", "H 0.019 -1.128 0.946", "H -1.406 -2.348 1.206", "H -0.133 -3.014 0.520", "H -3.522 -1.948 0.448", "H 0.965 -3.010 -1.353", "H -2.704 -0.799 1.092", "H 0.701 -1.162 -1.826"], "saddle 3": ["O 0.239 -1.170 1.040", "Si 1.077 -0.066 0.149", "O 0.591 1.507 0.161", "O 1.909 -0.601 -1.141", "Si 3.434 -0.973 -1.656", "O -0.614 -0.322 -1.286", "Si -0.401 -0.841 -2.861", "F -3.281 0.107 2.216", "F 2.294 0.134 1.231", "O -0.067 2.476 2.711", "O -1.103 0.036 3.184", "O -2.988 0.338 -0.467", "H -0.510 -1.593 0.592", "H -0.119 1.747 -0.453", "H 3.991 -2.071 -0.831", "H 4.307 0.220 -1.554", "H 3.323 -1.403 -3.067", "H 0.471 0.098 -3.600", "H 0.176 -2.202 -2.879", "H -1.747 -0.864 -3.484", "H -3.681 -0.207 -0.872", "H -2.325 0.080 2.656", "H 0.736 2.694 3.208", "H 0.241 2.267 1.801", "H -0.719 0.955 3.116", "H -1.549 -0.086 -0.968", "H -0.571 -0.496 2.549", "H -3.111 0.237 0.505"], "the products' complex": ["O -1.627 0.713 0.380", "Si -0.715 1.218 -0.850", "O 0.360 0.118 -1.382", "O -0.004 2.605 -0.445", "Si 0.173 3.901 0.563", "O 1.923 -0.549 0.628", "Si 2.693 0.627 1.511", "F -2.148 -2.987 -1.839", "F -1.634 1.502 -2.140", "O 0.362 -2.273 1.845", "O -2.086 -1.899 0.644", "O -0.325 -1.930 -3.001", "H -1.853 -0.254 0.472", "H 1.022 -0.195 -0.699", "H -0.472 5.079 -0.061", "H -0.460 3.609 1.870", "H 1.620 4.149 0.741", "H 3.645 0.022 2.475", "H 3.416 1.472 0.535", "H 1.710 1.454 2.256", "H -0.601 -1.568 -3.859", "H 1.356 -1.229 1.109", "H -0.529 -2.218 1.422", "H 0.643 -3.194 1.734", "H -2.166 -2.333 -0.236", "H -1.383 -2.534 -2.357", "H -2.879 -2.154 1.141", "H -0.040 -1.150 -2.456"], "saddle 4": ["O -1.043 -0.770 -0.931", "Si 0.240 -0.097 0.003", "O 0.638 1.088 -1.051", "O -0.572 0.350 1.331", "Si -0.321 1.095 2.788", "O 1.148 -1.430 0.091", "Si 2.554 -1.988 0.765", "F 2.010 0.751 1.229", "F 2.790 2.507 -0.027", "O -1.362 2.618 -2.296", "O -3.008 0.618 -1.588", "O -1.568 -3.259 -0.891", "H -1.212 -3.694 -0.098", "H -0.583 2.133 -1.942", "H 0.576 0.298 3.653", "H -1.658 1.169 3.425", "H 0.198 2.470 2.610", "H 2.526 -1.874 2.239", "H 2.622 -3.423 0.397", "H 3.732 -1.295 0.201", "H 2.507 1.723 0.617", "H 1.367 1.703 -0.834", "H -2.535 1.441 -1.892", "H -1.207 2.688 -3.250", "H -1.905 -0.212 -1.178", "H -3.549 0.886 -0.828", "H -1.241 -1.781 -0.904", "H -1.144 -3.715 -1.637"], "intermediate 3": ["O -0.126 -1.045 0.259", "Si -0.571 0.765 0.342", "O 0.880 1.104 -0.420", "O -1.896 0.391 -0.570", "Si -3.148 1.244 -1.220", "O -0.589 0.596 1.983", "Si -0.811 1.604 3.269", "F 3.786 -1.656 -0.597", "F -0.984 2.429 0.418", "O -0.009 -2.160 -2.185", "O 2.042 -1.811 1.485", "O 2.238 -0.555 -2.037", "H -0.127 -1.474 -0.640", "H 1.036 2.048 -0.577", "H -2.658 2.277 -2.164", "H -3.992 0.274 -1.957", "H -3.960 1.890 -0.160", "H -2.173 2.189 3.258", "H -0.643 0.785 4.492", "H 0.194 2.694 3.271", "H 1.775 0.112 -1.461", "H 2.762 -1.767 0.816", "H 0.044 -3.129 -2.214", "H -0.720 -1.921 -2.802", "H 0.715 -1.334 0.744", "H 2.295 -1.178 2.175", "H 3.114 -1.176 -1.251", "H 1.524 -1.197 -2.257"], "saddle 5": ["O 0.679 -0.544 1.242", "Si 0.259 1.206 0.740", "O 1.369 1.828 1.804", "O -1.300 0.871 1.225", "Si -2.620 1.856 1.443", "O 0.718 0.768 -0.804", "Si 1.148 1.705 -2.111", "F 2.686 -1.704 0.653", "F -0.153 2.783 0.246", "O 1.597 -3.180 -0.991", "O -0.241 -1.712 -1.549", "O -2.075 -1.766 0.377", "H 0.394 -0.832 2.122", "H 1.871 1.181 2.319", "H -2.297 2.969 2.366", "H -3.103 2.393 0.150", "H -3.671 1.002 2.042", "H -0.036 2.374 -2.698", "H 2.160 2.710 -1.715", "H 1.728 0.772 -3.104", "H -1.844 -0.894 0.763", "H 2.135 -2.607 -0.317", "H 0.680 -2.494 -1.294", "H 2.161 -3.321 -1.771", "H 1.605 -1.034 0.991", "H -0.979 -1.835 -0.881", "H 0.123 -0.818 -1.330", "H -2.994 -1.676 0.082"]}, "run_times": ["search by a learned potential (OrbMol-v2) plus a model of solvation (28 atoms): 813 s on 32 vCPUs (AMD EPYC).", "convergence of saddles, with the descents to their ends, by B3LYP-D4 in C-PCM water, in PySCF, 5 runs (28 atoms): 555 to 1,110 s each on 8 vCPUs (AMD EPYC, Intel Xeon).", "relaxation of the lowest candidates by B3LYP-D4 in C-PCM water, in PySCF, 5 runs (28 atoms): 424 to 760 s each on 8 vCPUs (AMD EPYC, Intel Xeon).", "vibrations by B3LYP-D4 in C-PCM water, in PySCF, 10 runs (28 atoms): 479 to 769 s each on 32 vCPUs (AMD EPYC, Intel Xeon).", "search by a learned potential (OrbMol-v2) plus a model of solvation, 3 runs (11 to 15 atoms): 97 to 159 s each on 16 vCPUs (AMD EPYC).", "relaxation of the lowest candidates by B3LYP-D4 in C-PCM water, in PySCF, 5 runs (2 to 15 atoms): 12 to 315 s each on 4 vCPUs (AMD EPYC, Intel Xeon).", "vibrations by B3LYP-D4 in C-PCM water, in PySCF (15 atoms): 145 s on 16 vCPUs (AMD EPYC).", "vibrations by B3LYP-D4 in C-PCM water, in PySCF, 4 runs (2 to 13 atoms): 7 to 245 s each on 4 vCPUs (AMD EPYC).", "search by a learned potential (OrbMol-v2) plus a model of solvation, 2 runs (2 to 6 atoms): 11 to 18 s each on 4 vCPUs (AMD EPYC).", "def2-TZVPD single points in PySCF, in four functionals in SMD water, and in ωB97M-V also in C-PCM and a vacuum, 10 runs (28 atoms): 450 to 751 s each on 8 vCPUs (AMD EPYC, Intel Xeon).", "def2-TZVPD single points in PySCF, in four functionals in SMD water, and in ωB97M-V also in C-PCM and a vacuum, 5 runs (2 to 15 atoms): 11 to 253 s each on 4 vCPUs (AMD EPYC)."]}